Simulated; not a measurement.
{"formula": "Na5AgCl6", "space_group": "C2/m", "property": "effective masses", "method": {"name": "r²SCAN without spin–orbit coupling or phonons, as the bare bands' conductivity masses, averaged over each edge's carriers at 300 K", "program": "The DFT code and BoltzTraP2 26.3.1", "known_error": "We have no test on bands as narrow as its holes', whose masses depend strongly on the functional, and whose real carriers often hop as small polarons, while in our tests the electrons' masses of 12 semiconductors were 8% off HSE06's."}, "notes": ["A carrier's mass is the harmonic mean over directions.", "The distance to the next band is the least at one k-point, among the states within 0.1 eV of the edge.", "Coordinates of k are in the reciprocal axes of the conventional cell.", "The remaining notes are on the crystal's structure and ground state.", "r²SCAN puts Cu's and Ag's filled d levels too high, so such a compound's gap is typically 1 to 2 eV too narrow, and can close."], "values": {"electron_mass_mₑ": 0.45, "electron_masses_by_direction_mₑ": {"at 2° from [101]": 0.43, "across that direction": 0.46}, "electron_density_of_states_mass_mₑ": 0.44, "effective_density_of_conduction_states_at_300_K_per_cm3": 7.3e+18, "conduction_bottom_at": "Γ", "distance_to_the_next_conduction_band_eV": 2.35, "hole_mass_mₑ": 4.8, "hole_masses_by_direction_mₑ": {"at 6° from [101]": 2.2, "along b": 7.3, "at 6° from [10−1]": 35}, "hole_density_of_states_mass_mₑ": 6.2, "effective_density_of_valence_states_at_300_K_per_cm3": 3.9e+20, "valence_top_at": "zone-boundary point k = (0, 1, 0)", "distance_to_the_next_valence_band_eV": 0.01}, "structure": {"cell": {"a": 6.855, "b": 11.873, "c": 6.853, "beta": 109.46}, "sites": [["Na", "2a", 0, 0, 0], ["Na", "4g", 0, 0.3348, 0], ["Na", "4h", 0, 0.167, 0.5], ["Ag", "2d", 0, 0.5, 0.5], ["Cl", "4i", 0.25, 0, 0.749], ["Cl", "8j", 0.25, 0.3335, 0.7502]], "relaxed_in": "r²SCAN", "starting_structure": "a calculated one from the Alexandria database"}, "ground_state": {"method": "r²SCAN", "program": "dft", "energy_above_hull_meV_per_atom": 3, "magnetic_order": "none"}, "run_times": {"this_property": ["r²SCAN single point with band energies, 5 runs (12 atoms, 36 k-points): from 7 s (bands at 68 k-points) to 14 s (bands at 320 k-points) on 16 vCPUs, summing to 50 s.", "BoltzTraP2, band interpolation and Boltzmann transport (12 atoms, 3 bands, 451 irreducible k-points): 7 s on 4 vCPUs (Intel Xeon).", "Together these used 14 vCPU-minutes."]}}